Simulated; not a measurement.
{"formula": "Fe2CuAl", "space_group": "F-43m", "property": "magnetic ground state among collinear orders", "method": {"name": "r²SCAN", "program": "dft", "known_error": "On metals of V to Ni other than oxides and halides in our tests, it told rightly whether a magnet has a net moment or is an antiferromagnet in 82 of 96, made strong magnets' net moments 14% too large on average, and gave moments to 13 of 22 that have no magnetic order. Its competing phases and elements may have used any of our builds. Put on one zero, their energies agreed within 0.13 meV per atom in nine of ten, but about one magnetic run in fifty ended in another state."}, "notes": ["The moments are spins alone, and a site's is that within a sphere whose radius is about 0.4 of its atom's shortest bond.", "A label such as Fe1 counts that element's sites, in the structure's order.", "Moments that are too large can reverse the polarisation's sign, as they do in iron.", "r²SCAN puts the magnetic metals Cr, Fe and Co too low in energy beside many of their compounds, so one that has been made can seem unstable, most of all where that element is among its competing phases.", "In our tests r²SCAN made most magnetic metals' net moments too large, a few by over half. A weak moment can be several times too large, and even a large one may not be real."], "caution": "Some of these results are doubtful; see the notes after them.", "structure": {"cell": {"a": 5.799}, "sites": [["Fe", "4a", 0, 0, 0], ["Fe", "4c", 0.25, 0.25, 0.25], ["Cu", "4b", 0.5, 0.5, 0.5], ["Al", "4d", 0.75, 0.75, 0.75]], "relaxed_in": "r²SCAN", "starting_structure": "a calculated one from the Open Quantum Materials Database"}, "values": {"magnetic_order": "ferromagnetic", "kind_of_order_is_decided_in_this_method": true, "net_moment_μB_per_formula_unit": 5.02, "magnetisation_T": 1.2, "site_moments_μB": {"Fe1": 2.35, "Fe2": 2.81, "Cu": 0.07, "Al": -0.06}, "spin_polarisation_at_fermi_level_percent": -31, "list_of_orders": [{"order": "parallel spins", "energy_meV_per_magnetic_atom": 0}, {"order": "spins opposed in 1/4 of the Fe1–Fe2 pairs at 2.51 Å, half of the Fe2–Fe2 pairs at 4.10 Å and 3/4 of the Fe1–Fe2 pairs at 4.81 Å", "energy_meV_per_magnetic_atom": 62}, {"order": "spins opposed in 1/4 of the Fe1–Fe2 pairs at 2.51 Å, none of the Fe2–Fe2 pairs at 4.10 Å and 1/4 of the Fe1–Fe2 pairs at 4.81 Å", "energy_meV_per_magnetic_atom": 67}, {"order": "spins opposed in all of the Fe1–Fe2 pairs at 2.51 Å, none of the Fe2–Fe2 pairs at 4.10 Å and all of the Fe1–Fe2 pairs at 4.81 Å", "energy_meV_per_magnetic_atom": 352}]}, "measured": ["Measured: saturation moment per atom 0.825 μB (polycrystal, 5 K, SQUID magnetometry at 5 T)."], "ground_state": {"method": "r²SCAN", "program": "dft", "energy_above_hull_meV_per_atom": 81}, "notes_on_the_results": {"notes": ["By their coarse meshes of k-points, the list's energies can be several meV off.", "The polarisation is averaged over about 0.1 eV, and is negative since it favours the minority spin.", "This is the lowest state found from 15 collinear starts. The list's distances and energies, per Fe, are from rougher runs with fewer k-points, on the structure relaxed from parallel spins. With the two compared states relaxed and with the full k-points, the best other state lies 51 meV per Fe higher. The list leaves out further states, from +93 up."]}}